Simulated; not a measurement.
{"formula": "MgCr2O4", "space_group": "Fd-3m", "property": "relaxed structure and ground state", "method": {"name": "r²SCAN+U (U = 1 eV on Cr)", "program": "dft", "in_general": "The crystal is relaxed with density functional theory in a plane-wave PAW code, using r²SCAN+U, with spin. That is r²SCAN, a meta-GGA functional, with Dudarev's U of 1.4 eV on Ti, 1 eV on V, 1 eV on Cr, 1.7 eV on Mn, 2.5 eV on Fe, 2.3 eV on Co, 2.4 eV on Ni, 2.7 eV on Mo and 3 eV on W. DFT starts from a learned potential's guess (PET-MAD or PET-OMat) where that lies near the starting structure, and from the starting structure too where the guess goes far. A few collinear magnetic orders are tried wherever a moment survives, and the relaxation keeps the starting symmetry unless such an order, or an order of the orbitals, lowers it. All this is at 0 K, for perfectly ordered crystals, without zero-point energy, spin–orbit coupling or long-range dispersion forces. Each U acts on the metal's d orbitals, made orthogonal to its neighbours' orbitals. Shinagawa et al. fitted the values to oxides' enthalpies and cathodes' voltages (2026, arXiv:2611.35542), and we refitted V's and Fe's to measured enthalpies, since theirs act on other orbitals and are too strong on these. With a U the d electrons can settle in several states. So where a magnetic ion's electrons have a choice of orbitals, or a magnet has little or no gap, the DFT code searches for the lowest state within the cell. Where its orbitals have less symmetry than the crystal, the atoms are free to follow. Bonding puts some charge into orbitals that are formally empty, most often under 0.4 of an electron for each orbital and spin, but up to about 0.75 in those that point at the anions around trivalent or tetravalent Mn or Ni. So a d shell's printed occupations add up to more than its ion's count, by about 0.3 for a divalent ion in an oxide, 1 for a trivalent one, 2 for a tetravalent one, and 2 to 4.5 where it is formally empty.", "caveats": ["The reference energies of O₂, F₂, Cl₂ and each metal with a U, and most values of U, were fitted to measured formation enthalpies, which may have included this crystal's."]}, "values": {"volume_Å3_per_atom": 10.38, "density_g_per_cm3": 4.39, "formation_energy_eV_per_atom": -2.621, "band_gap_eV": 3.25, "least_direct_gap_eV": 3.25, "magnetic_order": "antiferromagnetic", "net_spin_moment_μB_per_formula_unit": 0.0, "largest_atomic_spin_moment_μB": 2.44}, "structure": {"origin_choice": 2, "cell": {"a": 8.346}, "sites": [["Mg", "8a", 0.125, 0.125, 0.125], ["Cr", "16d", 0.5, 0.5, 0.5], ["O", "32e", 0.261, 0.261, 0.261]], "relaxed_in": "r²SCAN+U (U = 1 eV on Cr)", "starting_structure": "a measured one from the Crystallography Open Database", "before_relaxation": {"space_group": "Fd-3m", "origin_choice": 2, "cell": {"a": 8.327}, "sites": [["Mg", "8a", 0.125, 0.125, 0.125], ["Cr", "16d", 0.5, 0.5, 0.5], ["O", "32e", 0.2589, 0.2589, 0.2589]]}}, "measured": ["Measured at an unlisted temperature: a = 8.329 Å (Tarantino et al., IUCrJ, 2016; COD 1543900). The relaxed volume is 0.6% larger. In the measured cell, the relaxed fractional coordinates put every atom within 0.01 Å of its measured place.", "The calculation began from the structure of COD 1533115 (Ehrenberg et al., Powder Diffraction 17, 230, 2002)."], "notes_on_the_results": {"notes": ["Relaxed MgCr₂O₄: space group Fd-3m, 14 atoms in the primitive cell, 10.38 Å³ per atom, 4.39 g/cm³", "Neighbours: Mg has 4 O at 1.97 Å [MgO₄ tetrahedron]. Cr has 6 O at 2.00 Å [CrO₆ octahedron, angles 85 to 95°]. O has 1 Mg at 1.97 Å and 3 Cr at 2.00 Å. The shortest Cr–Cr distance is 2.95 Å, Mg–Cr 3.46 Å and Mg–Mg 3.61 Å.", "Formation energy: −2.621 eV per atom, from hcp Mg (space group P6_3/mmc), Cr's fitted energy and O₂'s fitted energy.", "Magnetism: antiferromagnetic, with no net moment. Spins are opposed in 2/3 of the Cr–Cr pairs at 2.95 Å. The spins form (210) layers 0.9 Å apart, two up and two down. The moments within atomic spheres, whose radii are about 0.4 of each atom's shortest bond and so grow with it, are Cr ±2.44 μB.", "This is the lowest state found from six collinear starts. On the structure relaxed from parallel spins, rougher runs with fewer k-points give the states these energies in meV per Cr, by the share of Cr–Cr pairs that are opposed: this order (2/3 at 2.96 Å and 1/3 at 5.12 Å), −23; 2/3 at 2.96 Å and 2/3 at 5.12 Å, −21; half at 2.96 Å and half at 5.12 Å, −15.9; 1/3 at 2.96 Å and 2/3 at 5.12 Å, −11.8; parallel, 0. With each relaxed and with the full k-points, this state lies 26 meV per Cr below parallel spins. The list leaves out the state without moments, which lies at +2758.", "This order strains the crystal by up to 0.3% and shifts atoms by up to 0.01 Å, which is averaged out in the structure above.", "Occupations of the d shells' natural orbitals, out of 1 for each spin, with U = 1 eV on Cr: Cr, majority 0.99, 0.98 × 2, 0.31, 0.30 and minority 0.24 × 2, 0.09 × 3.", "Band gap (r²SCAN+U): 3.25 eV, direct. That is in the zone of the magnetic cell, which is twice as large as the crystal's primitive cell and folds its bands."]}, "run_times": {"this_calculation": ["The learned potential PET-OMat, first guess at the structure, which DFT may not use (14 atoms): 10 s on 4 vCPUs (Intel Xeon).", "r²SCAN+U single point, 8 runs: from 3 s (14 atoms, 4×4×4 k-mesh, light settings) to 9 s (28 atoms, 32 k-points, spin-polarised, light settings) on 4 vCPUs (AMD EPYC), summing to 46 s.", "r²SCAN+U single point (28 atoms, 150 k-points, spin-polarised): 15 s on 16 vCPUs (AMD EPYC).", "r²SCAN+U relaxation (14 atoms, 4×4×4 k-mesh, spin-polarised, 5 steps): 9 s on 4 vCPUs (AMD EPYC).", "r²SCAN+U relaxation (28 atoms, 36 k-points, spin-polarised, 5 steps): 12 s on 16 vCPUs (AMD EPYC).", "r²SCAN+U single point with band energies, 3 runs (28 atoms, 150 k-points, spin-polarised): from 24 s (bands at 19 k-points) to 52 s (bands at 65 k-points) on 16 vCPUs, summing to 1.7 min.", "Together these used 38 vCPU-minutes."]}}